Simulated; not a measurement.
{"formula": "Zn2TiON2", "space_group": "Cmc2_1", "property": "barrier to an ion's migration", "of": {"ion": "Zn", "charge": 2, "mechanism": "vacancy", "path": "the easiest"}, "method": {"name": "HSE06 in a supercell, on paths from nudged elastic bands in the learned potential PET-MAD", "program": "The DFT code, with UPET 0.3.1 and ASE 3.30 for the paths", "known_error": "In our tests on 21 barriers of charged defects in insulators, nearly all of them vacancies, HSE06 missed the measured one by 0.16 eV on average and was too low in 17, where r²SCAN missed by 0.13 eV."}, "notes": ["The barrier is the least energy, above the lowest form of one isolated vacancy, at which the hops that were found join into an endless path. The energy to make the vacancy, its binding to other defects, and zero-point motion are left out.", "The supercell has 72 atoms and repeats every 9.7 Å, with the crystal's lattice held. The vacancy is made by removing Zn²⁺, against a uniform background charge, so no polaron goes with it. The lattice is r²SCAN's, and HSE06's own could give another barrier. The potential has no notion of charge, so its own energies may be those of another charge.", "The potential's own figures and the size corrections come from structures that the learned potential PET-MAD relaxed and DFT didn't. The potential was trained on r²SCAN, and has no notion of charge.", "Each energy has its own size correction, for the strain between the defect and its periodic copies, which the potential finds in a cell of 288 atoms. By a sum over point charges, the charge's interaction with its copies makes the barrier too high by about 0.4 eV divided by the static permittivity, which wasn't calculated.", "HSE06 samples the supercell's whole zone with one special k-point.", "The search follows a limited number of forms and hops, and can miss a lower path.", "Fixed settings of the search for hops, unless a run says otherwise: BFGS relaxes the defect's forms to 0.015 eV/Å or for 150 steps, whichever comes first. Each hop is first relaxed halfway along, in up to 5 of the roomiest ways past the atoms in between. Only hops that may bear on a barrier, and a few more, get a band, by one of those ways. Another way gets one only if its middle lies below that band's top, so a lower way can be missed. A band starts with 5 to 9 images between its ends, and has springs of 1 eV/Å² and the improved tangent. FIRE moves it to 0.3 eV/Å or for 25 steps, and then, with its top image climbing and looser limits for the others, to 0.04 eV/Å or for 80 steps. A band that passes a resting place is split there. A top image that hasn't settled is then moved on its own, by BFGS. A hop is given up if its ends relax to other places, if over 0.12 eV/Å is left on its top image, or if an atom jumps over 2.2 Å between images. In a larger cell BFGS relaxes each form and saddle to 0.01 eV/Å or for 110 steps, with a saddle kept from moving along its unstable mode, or along its band if none is found. It counts as lost there if its fastest atom's distance to one of its 4 nearest neighbours changes by over 0.3 Å. Any band still running 120 minutes into the search is stopped, and so is any relaxation at 180 minutes.", "Fixed settings of the denser bands in PET-MAD: up to 12 hops that still have no saddle, and may decide the easiest path or the barrier that was asked for, get such bands from two starts, and keep the lower. Those have 7 to 35 images between their ends, whatever number the run has set, and springs of 5 eV/Å². FIRE moves them whole for up to 250 steps, and only then do their top images climb, by BFGS. They are given up 220 minutes into the search, and in this potential the search's other two limits on time are 180 minutes longer than usual.", "Fixed settings of DFT's correction of a hop: it takes up to 10 quasi-Newton steps, which start from the potential's force constants and move no atom over 0.2 Å. They end once the next is predicted to change the energy by under 0.02 eV, or 0.06 after the last that is allowed, and that change is added. A saddle whose first forces reach 0.15 eV/Å (rms) is also tested by a step off it, if any step is left. HSE06 takes its own such steps after the semilocal functional's, from that one's geometry and force constants wherever it has settled the cell.", "The remaining notes are on the crystal's structure and ground state.", "The gap in r²SCAN is typically 20 to 30% too narrow, by our tests."], "values": {"barrier_eV": 0.55, "path_crosses_the_crystal": "along c", "hops_calculated_in_DFT": [{"between": "two Zn sites", "length_Å": 3.14, "direction": "in the bc plane", "saddle_above_the_lowest_form_eV": 0.55}], "neighbours_of_the_moving_ion": {"at_the_limiting_saddle": "2 N at 1.84 to 1.94 Å, 1 more N at 2.30 Å and 1 Zn at 2.61 Å", "nearest_other_atom_there": "N at 2.82 Å", "nearest_N_there_had_they_not_moved": "1.60 to 1.90 Å", "nearest_N_when_it_is_on_its_lattice_site": "3 at 1.99 Å"}, "size_correction_in_the_barrier_eV": -0.03, "by_the_learned_potential_alone": {"barrier_eV": 0.61, "energies_along_the_limiting_hop_without_size_correction_eV": [0.0, 0.26, 0.64, 0.56, 0.5, 0.36, 0.01], "limiting_hop_bows_by_Å": 0.4}}, "structure": {"cell": {"a": 9.656, "b": 5.635, "c": 5.343}, "sites": [["Zn", "8b", 0.1786, 0.1464, 0], ["Ti", "4a", 0, 0.3331, 0.4812], ["O", "4a", 0, 0.3497, 0.8424], ["N", "8b", 0.1566, 0.1797, 0.3675]], "relaxed_in": "r²SCAN", "starting_structure": "a calculated one, made by putting other elements into a structure from the Materials Project or the Crystallography Open Database and relaxing it with the learned potential PET-OMat"}, "ground_state": {"method": "r²SCAN", "program": "dft", "energy_above_hull_meV_per_atom": 18, "magnetic_order": "none"}, "notes_on_the_results": {"notes": ["For comparison, r²SCAN by the DFT code puts the limiting saddle 0.55 eV above the same form of the vacancy, with the same correction for the cell's size, where HSE06 has 0.55.", "On the vacancy as r²SCAN had relaxed it, HSE06 found forces of 0.33 eV/Å (rms), and took 1 step, which moved atoms by up to 0.03 Å. On the saddle as r²SCAN had relaxed it, HSE06 found forces of 0.33 eV/Å (rms), and took 1 step, which moved atoms by up to 0.04 Å.", "Of 6 candidate hops, the potential has a finished band for 4. With no correction for the cell's size, it has the limiting hop's top at 0.64 eV. The lowest hops that this calculation left to the potential are one of 3.23 Å, with its top at 0.87 eV; one of 3.14 Å in the ab plane, at 1.14 eV; one of 3.45 Å along a, at 1.40 eV. Those with no finished band include one of 4.66 Å, whose roughly relaxed middle lies at 2.87 eV.", "HSE06's barrier was sought only for the easiest path. In the semilocal functional, the easiest path takes 0.55 eV, and joining hops into one network in all three directions takes 1.39 eV, by a calculation that rests partly on structures which only the potential relaxed.", "In the supercell the potential has 0.64 eV for the saddle that limits its own easiest path, and on the same structures, with no atom moved, a second potential, PET-OMat, has 0.53 eV."]}, "run_times": {"this_property": ["HSE06 single point, 6 runs: from 7 s (12 atoms, 36 k-points) to 48 s (71 atoms, 1 k-point, charged cell) on 16 vCPUs, summing to 3.1 min.", "r²SCAN single point, 5 runs: from 5 s (12 atoms, 36 k-points) to 31 s (71 atoms, 1 k-point, charged cell) on 4 vCPUs, summing to 2.1 min.", "The learned potential PET-MAD, relaxations and nudged elastic bands for a vacancy's hops, then single points of the smaller cell in PET-OMat (71 atoms, at least 4 paths, minima and saddles relaxed again with 287 atoms): 2.7 min on 16 vCPUs (AMD EPYC).", "The learned potential PET-MAD, finite-difference Hessian to precondition DFT's steps, 2 runs (71 atoms): 60 to 64 s each on 4 vCPUs (AMD EPYC).", "Together these used 1.8 vCPU-hours."]}}